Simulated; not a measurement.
{"fragment": "CH3Cl", "formula": "CH3Cl", "face": "C54-TiSi₂(111)", "about": "Part of a network of reactions for the thermal atomic layer deposition of TiSi2 on itself. The slab was cut from the crystal at rev-vdW-DF2's lattice (a = 4.805, b = 8.267, c = 8.541 Å), and is 6.9 Å thick, with its lowest 42% of atoms held and Si outermost. In rev-vdW-DF2 it had the lowest surface energy of 26 endings of 9 low-index faces that aren't polar, each in its smallest cell, at chemical potentials midway between those of the film's equilibria with its two neighbouring solids. In rev-vdW-DF2's tests of this slab with Cl, CO and an adatom, a finer k-mesh than the energies' moved an energy of adsorption by up to 0.01 eV (1.1%), a wider cell (where the site was the same) by 0.006 eV (0.5%), and more held layers by 0.04 eV (3.5%), where the percentages are of those energies' mean size. The film is taken to be this form of the crystal, though it may grow in another, or be amorphous.", "method": "Plane-wave PAW DFT. rev-vdW-DF2 made the structures and vibrations, from starts that learned potentials proposed, and r²SCAN+rVV10, optB88-vdW and RPBE are single points on those structures. optB88-vdW is close kin to rev-vdW-DF2, so their agreement shows little, and RPBE has no dispersion, so it binds large fragments too weakly. A star marks what is adsorbed. Each fragment is alone in its cell on a clean face, where a film that grows is crowded and rough. Energies are electronic, with no zero-point energy unless they say so. The slab is Ti24Si48, with its lowest 30 atoms held, in a cell of 1.36 nm² by 25 Å, with a dipole correction. Its k-mesh is 2×2 shifted for structures and 3×3 for energies, which are extrapolated from a Gaussian smearing of 0.2 eV. Each energy had a search for lower electronic states. rev-vdW-DF2's also tested for a magnet, and the other methods have spin only where it found one. Free molecules and solids were relaxed in rev-vdW-DF2 too, in cells and meshes of their own, and each method has one cutoff for them and the slab. Atoms count as bonded within 1.22 times the sum of their covalent radii plus 0.1 Å, and hollows of different stacking aren't told apart. Wavenumbers are with the slab held still, so by the reduced mass the stretch of a bond to one of its atoms is too low, by up to about half where that atom is much the lighter.", "search": "The learned potential PET-MAD relaxed 40 starts, which were made by docking it at random sites. It then tried 16 changes to the lowest. Another learned potential relaxed 96 more starts. DFT relaxed 5 of the proposed structures.", "known_errors": ["Against 9 binding energies of H, O and small molecules on Ru, Rh and Ir, derived from measurements, the mean absolute error was 0.33 eV (29% of the mean size) in rev-vdW-DF2, 0.49 (43%) in r²SCAN+rVV10, 0.33 (29%) in optB88-vdW and 0.29 (25%) in RPBE. In rev-vdW-DF2, all of them were too strong. RPBE's error is mostly that of NH₃ and two alkanes, which it binds too weakly or not at all. In rev-vdW-DF2, 7 differences between them of over 0.2 eV (0.61 on average) were 25% off, and 100% had the right sign. So rev-vdW-DF2 missed our pass mark (0.2 eV and 25%, with differences under 50% off and 85% right in sign). Trends between faces are barely tested. No measured case had a halogen, a precursor or a large ligand, or was on Mo or a compound.", "A random 75 early fragments were searched again, about three times as hard and from another seed. In rev-vdW-DF2 that found a state over 0.1 eV lower (3% of a mean formation energy) in 6 of them, by at most 0.8 eV. The larger ones among them had had about 50 to 65 starts on PET-MAD, where later ones have 112."], "adsorption_energy_eV": {"reaction": "CH3Cl(g) → CH3Cl*", "rev-vdW-DF2": -0.31, "r²SCAN+rVV10": -0.34, "optB88-vdW": -0.34, "RPBE": 0.25, "range": "0.59 eV, 190% of their mean size (0.03 eV without RPBE)", "signs": "differ, but only by RPBE's"}, "formation_energy_eV": {"reaction": "CH4(g) + HCl(g) → CH3Cl* + H2(g)", "rev-vdW-DF2": 0.54, "r²SCAN+rVV10": 0.6, "optB88-vdW": 0.49, "RPBE": 1.19, "range": "0.70 eV, 99% of their mean size (0.11 eV without RPBE)", "signs": "agree"}, "desorption": {"about": "Whole, by detailed balance with an ideal gas, assuming that every collision sticks with no barrier, on 15 sites a nm². It may react sooner. The adsorbate's atoms vibrate harmonically on a rigid slab, with imaginary modes and those under 50 cm⁻¹ raised to that, which understates the entropy of what is loosely bound.", "°C": [200, 300, 400], "rev-vdW-DF2_zero_point_change_on_adsorbing_eV": 0.02, "free_energy_of_adsorption_at_10_Pa_eV": {"rev-vdW-DF2": [0.78, 0.99, 1.2], "r²SCAN+rVV10": [0.75, 0.97, 1.18], "optB88-vdW": [0.76, 0.97, 1.18]}, "log10_rate_constant_per_s": {"rev-vdW-DF2": [12.4, 12.8, 13.0], "r²SCAN+rVV10": [12.1, 12.5, 12.8], "optB88-vdW": [12.1, 12.5, 12.8], "range": [0.3, 0.3, 0.2]}, "unbound_at_this_structure_or_too_weakly_bound_for_a_rate_in": ["RPBE"]}, "in_rev-vdW-DF2": {"bonded": "Cl to 1 Ti", "bonds_to_the_slab_Å": {"Cl5–Ti(s)": [2.87]}, "own_bonds_Å": {"C1–H2": 1.1, "C1–H3": 1.09, "C1–H4": 1.1, "C1–Cl5": 1.81}, "bader_charge_e": -0.02, "bader_charges_e": {"C1": 0.1, "H2": 0.06, "H3": 0.06, "H4": 0.06, "Cl5": -0.3}, "work_function_eV": {"clean": 4.68, "with_it": 4.18}, "d_band_centre_of_the_bonded_atoms_when_clean_eV": 1.13, "largest_move_of_a_slab_atom_Å": 0.11, "wavenumbers_cm-1": "55 63 81 86 118 148 653 986 988 1312 1410 1415 2967 3064 3087", "poses_and_their_eV_above_it_on_the_structures_mesh": [["Cl to 1 Ti", 0.0], ["Cl to 1 Ti", 0.02], ["no bond to the slab", 0.04]], "structure_Å": "C1 0.00 0.00 2.78; H2 0.01 1.05 2.47; H3 0.17 -0.11 3.85; H4 -0.92 -0.49 2.46; Cl5 1.38 -0.82 1.94; Ti(s) 0.95 -0.60 -0.89"}, "run_times": ["a search for a fragment's poses with the learned potential PET-MAD (77 atoms): 271 s on 16 vCPUs (AMD EPYC).", "relaxations with a learned potential, and not DFT (77 atoms): 6 s on one shared H100.", "rev-vdW-DF2 relaxation of a slab, 6 runs (72 to 77 atoms): 25 to 248 s each on 16 vCPUs (AMD EPYC).", "rev-vdW-DF2 single point on a slab, with a search for lower electronic states, 3 runs (72 to 77 atoms): 14 to 282 s each on 16 vCPUs (AMD EPYC).", "r²SCAN+rVV10 single point on a slab, with a search for lower electronic states, 2 runs (72 to 77 atoms): 85 to 190 s each on 16 vCPUs (AMD EPYC).", "optB88-vdW single point on a slab, with a search for lower electronic states, 2 runs (72 to 77 atoms): 27 to 52 s each on 16 vCPUs (AMD EPYC).", "RPBE single point on a slab, with a search for lower electronic states, 2 runs (72 to 77 atoms): 19 to 43 s each on 16 vCPUs (AMD EPYC).", "rev-vdW-DF2 force constants of an adsorbate by finite differences in the DFT code (77 atoms): 526 s on 16 vCPUs (AMD EPYC)."]}